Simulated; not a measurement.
{"formula": "CsAlCl4", "space_group": "Pnma", "property": "surface energy and band edges", "of": {"face": "(1 0 1)", "termination": "Cs, with 2 Cl at 0.54 Å beneath it as cut"}, "method": {"name": "r²SCAN+rVV10 on a slab", "program": "dft"}, "notes": ["The cut parts a slightly buckled plane of atoms, and a face that ends in the whole plane can have very different values.", "The cut breaks 13.5 Cs–Cl (3.52 to 4.35 Å) bonds per nm², for the two new faces together.", "The slab is bare and stoichiometric. A learned potential (PET-OMat) chose its cut and starting positions, from which r²SCAN+rVV10 relaxed it.", "The remaining notes are on the crystal's structure and ground state.", "The gap of a halide in r²SCAN+rVV10 is typically 25 to 35% too narrow, by our tests."], "caution": "Some of these results are doubtful; see the notes after them.", "values": {"surface_energy_J_per_m2": null, "ionisation_energy_eV": null, "electron_affinity_eV": null}, "structure": {"cell": {"a": 11.567, "b": 6.985, "c": 9.224}, "sites": [["Cs", "4c", 0.1799, 0.25, 0.1698], ["Al", "4c", 0.0736, 0.25, 0.6935], ["Cl", "4c", 0.2226, 0.25, 0.5555], ["Cl", "4c", 0.4148, 0.25, 0.9251], ["Cl", "8d", 0.0832, 0.0032, 0.8316]], "relaxed_in": "r²SCAN+rVV10", "starting_structure": "a measured one from the Crystallography Open Database", "slab": {"atoms": 48, "thickness_A": 14.4, "surface_cell": {"a": 6.98, "b": 14.79, "gamma": 90.0}}}, "ground_state": {"method": "r²SCAN+rVV10", "program": "dft", "energy_above_hull_meV_per_atom": 0, "magnetic_order": "none"}, "notes_on_the_results": {"notes": ["More than 3.5 Å below the face, neighbouring atoms move 0.5 Å against each other as the slab relaxes, so it may no longer be a piece of this crystal. So its figures are unreliable, and none is given as a value."], "on_the_method": {"known_error": "None applies, since it gives no value."}}, "run_times": {"this_property": ["The learned potential PET-OMat, first guess at the structure, which DFT may not use (24 atoms): 14 s on 4 vCPUs (AMD EPYC).", "The learned potential PET-OMat, screening and relaxations of candidate slabs, 4 runs (at most 128 atoms): from 63 s (1 face) to 7.8 min (13 faces) on 16 vCPUs (Intel Xeon), summing to 12 min.", "r²SCAN+rVV10 relaxation in a fixed cell, 6 runs (6 k-points, cell with vacuum): from 15 s (24 atoms, 7 steps) to 48 s (48 atoms, 7 steps) on 16 vCPUs, summing to 3.4 min.", "r²SCAN+rVV10 single point, 6 runs (cell with vacuum): from 14 s (48 atoms, 4 k-points) to 32 s (72 atoms, 6 k-points) on 16 vCPUs, summing to 2.2 min.", "r²SCAN+rVV10 single point, 5 runs (24 atoms): from 17 s (3×3×3 k-mesh) to 45 s (9 k-points, cell with vacuum) on 4 vCPUs (Intel Xeon), summing to 2.4 min.", "r²SCAN+rVV10 single point with band energies, 2 runs (bands at 14 k-points, cell with vacuum): 55 s (72 atoms, 6 k-points) and 60 s (48 atoms, 9 k-points) on 16 vCPUs (Intel Xeon).", "r²SCAN+rVV10 single point with band energies, 2 runs (24 atoms, bands at 1 k-point): 17 s (12 k-points) and 19 s (8 k-points) on 4 vCPUs (Intel Xeon).", "HSE06 single point (24 atoms, 8 k-points): 14 s on 32 vCPUs (Intel Xeon).", "HSE06 single point, 2 runs (4 k-points, cell with vacuum): 23 s (24 atoms) and 77 s (48 atoms) on 16 vCPUs (Intel Xeon).", "Together these used 6.1 vCPU-hours.", "These runs were for 4 cuts of its faces together."]}}